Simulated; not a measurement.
{"fragment": "CHOH", "formula": "CH2O", "covered_by": "CH2CHCH2*, 3 in the cell, or 2.7 a nm²", "face": "Mo(321)", "about": "Part of a network of reactions for the thermal atomic layer deposition of Mo on itself. The slab was cut from the crystal at rev-vdW-DF2's lattice (a = 3.149 Å), and is 8.2 Å thick, with its lowest 45% of atoms held. It has narrow (110) terraces, between close-packed steps. In rev-vdW-DF2's tests of this slab with Cl, CO and an adatom, a finer k-mesh than the energies' moved an energy of adsorption by up to 0.02 eV (0.9%), a wider cell (where the site was the same) by 0.010 eV (0.5%), and more held layers by 0.007 eV (0.4%), where the percentages are of those energies' mean size.", "method": "Plane-wave PAW DFT in our DFT code. rev-vdW-DF2 made the structures and vibrations, from starts that learned potentials proposed, and r²SCAN+rVV10, optB88-vdW and RPBE are single points on those structures. optB88-vdW is close kin to rev-vdW-DF2, so their agreement shows little. RPBE has no dispersion, so it binds large fragments too weakly, to the slab and to each other. A star marks what is adsorbed. Energies are electronic, with no zero-point energy unless they say so. PET-MAD ran with D3 dispersion. The slab is Mo66, with its lowest 30 atoms held, in a cell of 1.11 nm² by 25 Å, with a dipole correction. Its k-mesh is 2×2 shifted for structures and 3×3 for energies, which are extrapolated from a Gaussian smearing of 0.2 eV. Each energy had a search for lower electronic states. rev-vdW-DF2's also tested for a magnet, and the other methods have spin only where it found one. In a bond or a structure the slab's atoms are marked (s) and the layer's (l), and z is from the slab's highest atom under the layer alone. Atoms count as bonded within 1.22 times the sum of their covalent radii plus 0.1 Å, and hollows of different stacking aren't told apart. Wavenumbers are with the slab held still, so by the reduced mass the stretch of a bond to one of its atoms is too low, by up to about half where that atom is much the lighter. The layer is held still too, so the stretch of a heavy atom's bond to one of its light atoms can be several times too low. The layer's copies are spectators, and whatever the equation names is added to them. Every structure has that same count, which stay whole on the slab but are arranged anew, and its energy is taken against the layer alone, as its own search arranged it, which needn't be the lowest way. What is added can squeeze the spectators into the rest of a small cell, which can cost more than on a wide face at this coverage. Only a metal atom that is added, bare or in a complex, may bond to spectators, and not if one of its ligands is their like. Any other bond to one counts as another species, and so as another step. Whether such a layer would form, or last at a process's temperature, isn't tested here.", "the_layer_alone_in_rev-vdW-DF2": {"copies_by_their_bonds": {"C to 1 Mo; C to 2 Mo; C to 3 Mo; H to 1 Mo (×2)": 3}}, "known_errors": ["Against 9 binding energies of H, O and small molecules on Ru, Rh and Ir, derived from measurements, the mean absolute error was 0.33 eV (29% of the mean size) in rev-vdW-DF2, 0.49 (43%) in r²SCAN+rVV10, 0.33 (29%) in optB88-vdW and 0.29 (25%) in RPBE. In rev-vdW-DF2, all of them were too strong. RPBE's error is mostly that of NH₃ and two alkanes, which it binds too weakly or not at all. In rev-vdW-DF2, 7 differences between them of over 0.2 eV (0.61 on average) were 25% off, and 100% had the right sign. So rev-vdW-DF2 missed our pass mark (0.2 eV and 25%, with differences under 50% off and 85% right in sign). Trends between faces are barely tested. No measured case had a halogen, a precursor or a large ligand, or was on Mo or a compound.", "That check is of clean faces. Among spectators only two values were checked, water's binding among O on Ru and CO's barrier to burning among O on Rh (with 0.44 of a layer, against the measured 0.5), and the mean absolute error was 0.18 eV (20% of the mean size) in rev-vdW-DF2, 0.33 (37%) in r²SCAN+rVV10, 0.18 (21%) in optB88-vdW and 0.27 (30%) in RPBE. These are too few for a pass.", "A lower arrangement may exist. A fragment that is no step's reactant has seldom had such a start.", "Of 161 random states and tops on covered faces, a search twice as long from another seed found one lower by over 0.1 eV for 29 (18%), by 1.12 eV at most, and only a higher one for 25. It found one for 1 of the 2 that had none.", "In 14 random cases with no spin in the narrower cells, VASP's r²SCAN+rVV10 gave the saddles' heights over their two ends within 0.008 eV of this program's on average (1.0% of their mean size), and 0.04 eV at worst."], "search": "The learned potential PET-MAD relaxed 68 starts, and then 32 changes to the lowest. Some were set aside, as it broke up (1 start). Another learned potential relaxed the lowest again. DFT relaxed 5 of the proposed structures.", "reaction": "CH4(g) + H2O(g) → CHOH* + 2 H2(g)", "its_energy_eV": {"covered": {"rev-vdW-DF2": 1.08, "r²SCAN+rVV10": 1.22, "optB88-vdW": 1.04, "RPBE": 2.06, "range": "1.02 eV, 76% of their mean size (0.18 eV without RPBE)", "signs": "agree"}, "clean": {"rev-vdW-DF2": 0.91, "r²SCAN+rVV10": 1.03, "optB88-vdW": 0.93, "RPBE": 1.73}}, "rise_from_the_clean_face_eV": {"rev-vdW-DF2": 0.17, "r²SCAN+rVV10": 0.19, "optB88-vdW": 0.11, "RPBE": 0.33, "range": "0.22 eV, 110% of their mean size (0.08 eV without RPBE)", "signs": "agree"}, "in_rev-vdW-DF2": {"bonded": "C to 2 Mo; O to 1 Mo", "bonded_on_the_clean_face": "C to 3 Mo; O to 1 Mo", "bonds_to_the_slab_Å": {"C1–Mo(s)": [2.17, 2.21], "O3–Mo(s)": [2.27]}, "own_bonds_Å": {"C1–H2": 1.11, "C1–O3": 1.5, "O3–H4": 1.0}, "bader_charge_e": -0.83, "bader_charges_e": {"C1": -0.29, "H2": 0.01, "O3": -1.04, "H4": 0.5}, "work_function_eV": {"the_layer_alone": 3.6, "with_it": 3.73}, "wavenumbers_cm-1": "179 208 321 378 503 604 640 704 1114 1165 2854 3118", "to_the_nearest_spectators_Å": ["H4–C(l) 2.59", "O3–C(l) 2.97", "C1–C(l) 3.25"], "structure_Å": "C1 0.00 0.00 0.55; H2 -0.19 0.85 1.24; O3 0.82 -1.00 1.32; H4 1.76 -0.92 0.99; Mo(s) 0.20 -0.24 -1.60; Mo(s) -1.90 -0.99 0.01; Mo(s) 0.29 -2.78 0.01; C(l) 3.06 1.22 1.61; C(l) 1.06 -3.90 1.92; C(l) -2.97 -0.03 1.88"}, "run_times": ["a search for a fragment's layers with the learned potential PET-MAD (162 atoms): 6,556 s on 16 vCPUs (AMD EPYC).", "anneals by molecular dynamics, and relaxations with a learned potential, and not DFT (90 atoms): 117 s on one shared H100.", "relaxations with a learned potential, and not DFT, 2 runs (90 to 94 atoms): 1 to 2 s each on one shared H100.", "rev-vdW-DF2 relaxation of a slab in our DFT code, 9 runs (90 to 94 atoms): 137 to 466 s each on 16 vCPUs (AMD EPYC, Intel Xeon).", "rev-vdW-DF2 single point on a slab in our DFT code, with a search for lower electronic states, 4 runs (90 to 94 atoms): 73 to 850 s each on 16 vCPUs (AMD EPYC, Intel Xeon).", "a search for a fragment's poses with the learned potential PET-MAD (70 atoms): 116 s on 16 vCPUs (AMD EPYC).", "a search for a fragment's poses among spectators with the learned potential PET-MAD (94 atoms): 417 s on 16 vCPUs (AMD EPYC).", "r²SCAN+rVV10 single point on a slab in our DFT code, with a search for lower electronic states, 2 runs (90 to 94 atoms): 146 to 221 s each on 16 vCPUs (AMD EPYC, Intel Xeon).", "optB88-vdW single point on a slab in our DFT code, with a search for lower electronic states, 2 runs (90 to 94 atoms): 55 to 77 s each on 16 vCPUs (AMD EPYC).", "RPBE single point on a slab in our DFT code, with a search for lower electronic states, 2 runs (90 to 94 atoms): 47 to 62 s each on 16 vCPUs (AMD EPYC).", "rev-vdW-DF2 force constants of an adsorbate by finite differences in our DFT code (94 atoms): 909 s on 16 vCPUs (Intel Xeon)."]}